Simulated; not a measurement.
{"step": "Ti(CH3CH(CH3)O)4* → Ti(CH3CH(CH3)O)3* + CH3CH(CH3)O*", "face": "TiN(100)", "about": "Part of a network of reactions for the thermal atomic layer deposition of TiN on itself. The slab was cut from the crystal at rev-vdW-DF2's lattice (a = 4.230 Å), and is 6.4 Å thick, with its lowest 50% of atoms held and N and Ti outermost. In rev-vdW-DF2 it had the lowest surface energy of 6 endings with the film's own formula, of 6 low-index faces that aren't polar, each in its smallest cell. In rev-vdW-DF2's tests of this slab with Cl, CO and an adatom, a finer k-mesh than the energies' moved an energy of adsorption by up to 0.03 eV (1.4%), a wider cell (where the site was the same) by 0.010 eV (0.5%), and more held layers by 0.12 eV (6.2%), where the percentages are of those energies' mean size. Its low work function can bring the program's warning of density in the vacuum, but 7.5 Å more vacuum moved the energies of NH₃, NH₂ and Br by under 0.001 eV (0.1% of their binding). Vibrations are taken on a rigid slab, so by the reduced mass the stretch of a bond to one of its N, other than H's, can be a quarter or more too low.", "method": "Plane-wave PAW DFT in our DFT code. rev-vdW-DF2 made the structures and vibrations, from starts that learned potentials proposed, and r²SCAN+rVV10, optB88-vdW and RPBE are single points on those structures. optB88-vdW is close kin to rev-vdW-DF2, so their agreement shows little, and RPBE has no dispersion, so it binds large fragments too weakly. A star marks what is adsorbed. Each fragment is alone in its cell on a clean face, where a film that grows is crowded and rough. Energies are electronic, with no zero-point energy unless they say so. The slab is Ti60N60, with its lowest 60 atoms held, in a cell of 1.34 nm² by 25 Å, with a dipole correction. Its k-mesh is 2×2 shifted for structures and 2×2 shifted for energies, which are extrapolated from a Gaussian smearing of 0.2 eV. Each energy had a search for lower electronic states. rev-vdW-DF2's also tested for a magnet, and the other methods have spin only where it found one. Wavenumbers are with the slab held still, so by the reduced mass the stretch of a bond to one of its atoms is too low, by up to about half where that atom is much the lighter. Reactants and products are each at their lowest found, and apart, from runs that aren't among those timed here. For a metal complex that any cycle doses, a whole silane, H2, O2, O3 and N2O, that is only among the forms in which it lands from the gas. Free molecules and solids were relaxed in rev-vdW-DF2 too, in cells and meshes of their own, and each method has one cutoff for them and the slab. Atoms count as bonded within 1.22 times the sum of their covalent radii plus 0.1 Å, and hollows of different stacking aren't told apart.", "search": "The learned potential PET-MAD began 18 scans and 40 guesses with the bonds half made, and refined the lowest, which it also tried at 24 other places. Another learned potential climbed from 32 copies of the lowest tops. DFT tried 2 of the lowest paths, and a lower one may exist. Moves between sites and conformers are taken to be faster than the step. One calculator jumped between all these structures, which is the likely cause of any warning on its trajectory's energy.", "known_errors": ["Against 15 barriers of small molecules on Ru, Rh, Ir and NiAl, derived from measurements (three are those of functionals that match molecular beams, one of them RPBE), the mean absolute error was 0.41 eV (46% of the mean size) in rev-vdW-DF2, 0.50 (55%) in r²SCAN+rVV10, 0.35 (39%) in optB88-vdW and 0.16 (18%) in RPBE. On average rev-vdW-DF2 put the 7 from the gas 0.56 eV (77%) too low, the 5 splittings on the surface 0.29 eV (31%) too low and the 3 recombinations 0.28 eV (22%) too high. In rev-vdW-DF2, 29 differences between them of over 0.2 eV (0.87 on average) were 58% off, and 86% had the right sign. So rev-vdW-DF2 missed our pass mark (0.2 eV and 25%, with differences under 50% off and 85% right in sign). RPBE met it. Trends between faces are barely tested. No measured case had a halogen, a precursor or a large ligand, or was on Mo or a silicide.", "In all 26 whole reactions that were checked against tabulated enthalpies (of metal halides, carbonyls and RuO₄), all four methods put the way from the gaseous precursor to the film too far uphill, by a mean 1.6 to 1.9 eV a molecule (47% to 57% of the mean size). Their spread doesn't show this error, and how it's shared among the steps is unknown.", "A random 162 steps were searched again on PET-MAD alone, about three times as hard and from another seed. In rev-vdW-DF2 its top was over 0.1 eV lower (about 14% of a typical barrier) in 24, and that much higher in 11. Only 10 of the lower ones were converged saddles that lead to the products, and those were at most 0.5 eV lower.", "As a test of the program alone, VASP made r²SCAN+rVV10 single points on the same structures for 1099 steps of smaller fragments without spin. Its barriers differed from our DFT code's by a mean 0.004 eV (0.6% of their mean size), and by at most 0.03."], "outcome": "The top is a saddle that was converged on DFT's forces, with a negative curvature along its mode. DFT relaxations from its two sides gave the structures before and after it. Those could stop at 0.05 eV/Å, so either may be a shelf and no true minimum.", "top_above_the_reactants_eV": {"rev-vdW-DF2": 1.59, "r²SCAN+rVV10": 1.73, "optB88-vdW": 1.6, "RPBE": 1.29, "range": "0.44 eV, 28% of their mean size (0.14 eV without RPBE)"}, "top_above_the_free_molecule_eV": {"rev-vdW-DF2": -2.32, "r²SCAN+rVV10": -2.88, "optB88-vdW": -2.78, "RPBE": 0.96, "range": "3.84 eV, 172% of their mean size (0.56 eV without RPBE)", "signs": "differ, but only by RPBE's"}, "reaction_energy_eV": {"rev-vdW-DF2": 1.26, "r²SCAN+rVV10": 1.48, "optB88-vdW": 1.37, "RPBE": 0.16, "range": "1.32 eV, 124% of their mean size (0.22 eV without RPBE)", "signs": "agree"}, "rates": {"about": "By transition-state theory, at kT/h over the highest in free energy of the top and the two sides, with no tunnelling, diffusion or count of equivalent paths. Where two fragments meet, a constant is per site, and is to be multiplied by both coverages. The adsorbate's atoms vibrate harmonically on a rigid slab, with imaginary modes and those under 50 cm⁻¹ raised to that, which understates the entropy of what is loosely bound.", "°C": [200, 300, 400], "forward": {"rev-vdW-DF2_zero_point_change_to_the_top_eV": -0.05, "rev-vdW-DF2_prefactor_over_the_top_at_300_°C_per_s": "3.4e+13", "log10_rate_constant_per_s": {"rev-vdW-DF2": [-2.9, 0.0, 2.0], "r²SCAN+rVV10": [-4.4, -1.2, 1.0], "optB88-vdW": [-3.1, -0.1, 1.9], "RPBE": [0.2, 2.6, 4.2], "range": [4.6, 3.8, 3.2], "range_without_RPBE": [1.5, 1.2, 1.0]}}, "backward": {"rev-vdW-DF2_zero_point_change_to_the_top_eV": -0.01, "rev-vdW-DF2_prefactor_over_the_top_at_300_°C_per_s": "4.9e+10", "log10_rate_constant_per_s": {"rev-vdW-DF2": [7.3, 7.9, 8.3], "r²SCAN+rVV10": [8.2, 8.6, 8.9], "optB88-vdW": [8.4, 8.7, 9.0], "RPBE": [-1.2, 0.9, 2.3], "range": [9.6, 7.8, 6.7], "range_without_RPBE": [1.1, 0.8, 0.7]}}, "from_the_gas": {"about": "Of an ideal gas that is trapped at every collision, and then either leaves or takes this step, on 15 sites a nm².", "collisions_per_site_and_s_at_10_Pa": [4800.0, 4400.0, 4000.0], "log10_chance_per_collision": {"rev-vdW-DF2": [0.0, 0.0, 0.0], "r²SCAN+rVV10": [0.0, 0.0, 0.0], "optB88-vdW": [0.0, 0.0, 0.0], "RPBE": [-19.9, -18.1, -16.7], "range": [19.9, 18.1, 16.7], "range_without_RPBE": [0.0, 0.0, 0.0]}}}, "in_rev-vdW-DF2": {"apart": {"Ti(CH3CH(CH3)O)4*": "Ti to 1 N and 4 Ti; O to 1 Ti (×4)", "Ti(CH3CH(CH3)O)3*": "Ti to 1 N and 4 Ti; O to 1 Ti (×2)", "CH3CH(CH3)O*": "O to 1 Ti"}, "along_the_path": {"before": {"eV_against_the_top_on_the_structures_mesh": -1.45, "parting_Ti1–O45_Å": 2.01, "bonded": "Ti to 1 N and 4 Ti; O to 1 Ti (×4)"}, "top": {"eV_against_the_top_on_the_structures_mesh": 0.0, "parting_Ti1–O45_Å": 3.66, "bonded": "Ti to 1 N and 4 Ti; O to 1 Ti (×3); O to 2 Ti"}, "after": {"eV_against_the_top_on_the_structures_mesh": -0.5, "parting_Ti1–O45_Å": 5.02, "bonded": "Ti to 1 N and 4 Ti; O to 1 Ti (×4)"}}, "at_the_top": {"bonds_to_the_slab_Å": {"Ti1–N(s)": [1.93], "Ti1–Ti(s)": [2.71, 2.93, 2.96, 3.27], "O12–Ti(s)": [2.17], "O23–Ti(s)": [2.12], "O34–Ti(s)": [2.19], "O45–Ti(s)": [2.27, 2.37]}, "own_bonds_Å": {"C2–C6": 1.52, "C6–C8": 1.52, "Ti1–O12": 1.94, "C6–O12": 1.43, "C13–C17": 1.53, "C17–C19": 1.52, "Ti1–O23": 1.91, "C17–O23": 1.43, "C24–C28": 1.53, "C28–C30": 1.52, "Ti1–O34": 1.95, "C28–O34": 1.43, "C35–C39": 1.53, "C39–C41": 1.53, "C39–O45": 1.41}, "bader_charge_e": -0.93, "bader_charges_e": {"Ti1": 1.79, "C2": 0.01, "C6": 0.52, "C8": 0.01, "O12": -1.18, "C13": 0.0, "C17": 0.52, "C19": 0.02, "O23": -1.15, "C24": 0.01, "C28": 0.53, "C30": 0.02, "O34": -1.18, "C35": 0.01, "C39": 0.56, "C41": 0.02, "O45": -1.13}, "work_function_eV": {"clean": 3.18, "with_it": 2.55}, "d_band_centre_of_the_bonded_atoms_when_clean_eV": 0.79, "largest_move_of_a_slab_atom_Å": 0.21, "wavenumbers_cm-1": "49i 41 50 57 64 71 78 81 86 90 99 108 120 126 135 146 150 160 174 180 202 213 224 227 228 229 243 265 270 285 292 305 323 341 347 380 398 401 416 431 458 492 495 513 518 549 590 807 821 824 826 886 887 890 891 903 905 908 909 930 936 941 948 1087 1097 1104 1105 1107 1112 1113 1114 1141 1144 1144 1148 1271 1292 1299 1301 1304 1307 1315 1321 1326 1331 1332 1333 1344 1347 1350 1351 1413 1418 1420 1421 1424 1426 1428 1431 1433 1437 1439 1442 1444 1454 1456 1467 2653 2837 2840 2873 2896 2910 2920 2921 2924 2927 2931 2935 2976 2978 2983 2987 2988 2993 2995 2995 2997 3002 3007 3008 3011 3011 3013 3017", "structure_Å": "Ti1 0.00 0.00 1.96; C2 -3.42 1.98 3.39; H3 -2.66 2.69 3.74; H4 -4.23 1.93 4.13; H5 -3.84 2.36 2.44; C6 -2.81 0.60 3.17; H7 -3.59 -0.11 2.83; C8 -2.18 0.07 4.45; H9 -1.40 0.76 4.81; H10 -1.73 -0.92 4.28; H11 -2.93 -0.04 5.25; O12 -1.82 0.66 2.15; C13 0.41 3.85 2.94; H14 -0.62 3.64 2.60; H15 0.93 4.47 2.19; H16 0.36 4.45 3.86; C17 1.17 2.55 3.19; H18 0.74 2.08 4.10; C19 2.66 2.79 3.42; H20 2.82 3.44 4.29; H21 3.10 3.28 2.53; H22 3.19 1.84 3.58; O23 1.00 1.62 2.11; C24 1.82 -1.01 4.53; H25 1.59 0.06 4.44; H26 2.57 -1.12 5.33; H27 0.91 -1.55 4.83; C28 2.35 -1.57 3.21; H29 3.27 -1.01 2.92; C30 2.69 -3.05 3.32; H31 3.44 -3.21 4.11; H32 1.79 -3.63 3.57; H33 3.11 -3.42 2.38; O34 1.39 -1.36 2.17; C35 -1.24 -3.75 3.37; H36 -0.44 -3.76 2.62; H37 -1.17 -4.67 3.97; H38 -1.05 -2.89 4.04; C39 -2.60 -3.62 2.69; H40 -2.74 -4.57 2.11; C41 -3.75 -3.54 3.69; H42 -3.78 -4.43 4.34; H43 -4.72 -3.48 3.16; H44 -3.66 -2.64 4.33; O45 -2.65 -2.52 1.81; Ti(s) -1.35 -2.23 -0.02; Ti(s) 1.71 -1.44 0.00; Ti(s) -2.01 0.84 -0.01; Ti(s) 1.00 1.59 -0.01; N(s) -0.16 -0.31 0.05; Ti(s) -4.10 -2.81 -0.04"}}, "notes": ["Whatever has over nine atoms other than H is in a wider cell than the rest. Each energy is taken against its own cell's clean slab."], "run_times": ["a search for a fragment's poses with the learned potential PET-MAD (165 atoms): 2,953 s on 16 vCPUs (AMD EPYC).", "a search for a step's saddles with the learned potential PET-MAD (165 atoms): 3,365 s on 16 vCPUs (AMD EPYC).", "rev-vdW-DF2 search for a saddle and its ends in our DFT code, with the learned potential PET-MAD choosing the steps (165 atoms): 1,500 s on 16 vCPUs (AMD EPYC).", "rev-vdW-DF2 relaxation of a slab in our DFT code (120 atoms): 53 s on 16 vCPUs (AMD EPYC).", "rev-vdW-DF2 single point on a slab in our DFT code, with a search for lower electronic states, 3 runs (120 to 165 atoms): 85 to 1,571 s each on 16 vCPUs (AMD EPYC, Intel Xeon).", "r²SCAN+rVV10 single point on a slab in our DFT code, with a search for lower electronic states, 2 runs (120 to 165 atoms): 213 to 297 s each on 16 vCPUs (AMD EPYC, Intel Xeon).", "optB88-vdW single point on a slab in our DFT code, with a search for lower electronic states, 2 runs (120 to 165 atoms): 59 to 63 s each on 16 vCPUs (AMD EPYC).", "RPBE single point on a slab in our DFT code, with a search for lower electronic states, 2 runs (120 to 165 atoms): 45 to 53 s each on 16 vCPUs (AMD EPYC, Intel Xeon).", "searches for saddles and their ends with a learned potential, and not DFT (165 atoms): 47 s on one shared H100.", "rev-vdW-DF2 force constants of an adsorbate by finite differences in our DFT code, 8 runs (165 atoms): 809 to 1,687 s each on 16 vCPUs (AMD EPYC, Intel Xeon)."]}